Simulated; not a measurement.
{"formula": "Ag2P7", "space_group": "C2/m", "property": "refractive index and optical absorption", "method": {"name": "r²SCAN by independent particles, moved to HSE06's gap, without excitons, local fields, phonons or spin–orbit coupling", "program": "dft", "known_error": "In our tests on 54 crystals with direct gaps over 1.2 eV, it missed the refractive index measured below the gap by 3% on average, while Abbe numbers were about a quarter too high, and absorption near the edge was often only half the measured."}, "notes": ["The onsets share the error of HSE06's gap. In our tests on 80 compounds of Cu or Ag, HSE06 missed the measured gap by 0.35 eV on average, and was usually too narrow.", "The remaining notes are on the crystal's structure and ground state.", "The gap in r²SCAN is typically 20 to 30% too narrow, by our tests."], "caution": "Some of these results are doubtful; see the notes after them.", "structure": {"cell": {"a": 13.415, "b": 7.597, "c": 15.304, "beta": 109.7}, "sites": [["Ag", "4i", 0.0392, 0, 0.3548], ["Ag", "4i", 0.1548, 0, 0.9687], ["Ag", "4i", 0.2736, 0, 0.5677], ["Ag", "4i", 0.3909, 0, 0.205], ["P", "4i", 0.1169, 0, 0.794], ["P", "4i", 0.2334, 0, 0.3937], ["P", "4i", 0.3549, 0, 0.0365], ["P", "4i", 0.4717, 0, 0.6362], ["P", "8j", 0.0181, 0.2668, 0.5759], ["P", "8j", 0.089, 0.2776, 0.0223], ["P", "8j", 0.1215, 0.3503, 0.1707], ["P", "8j", 0.1937, 0.2521, 0.6256], ["P", "8j", 0.2094, 0.2253, 0.777]], "relaxed_in": "r²SCAN", "starting_structure": "a guess, made by putting other elements into another crystal's structure, and relaxing or resizing it with learned potentials"}, "values": {"refractive_index_at_long_wavelengths": 3.24, "electronic_permittivity": 10.5, "refractive_index_at_589_nm": 4.06, "refractive_index_at_589_nm_by_polarisation": {"at 3° from a": 4.02, "nearly perpendicular to the ab plane": 4.08, "along b": 4.09}, "birefringence_at_long_wavelengths": 0.026, "birefringence_at_589_nm": 0.07, "abbe_number": null, "onset_of_direct_absorption_at_1_per_μm_eV": 1.87, "onset_above_band_gap_eV": 0.29, "onset_of_direct_absorption_at_10_per_μm_eV": 2.17, "direct_absorption_at_589_nm_per_μm": 7.0, "efficiency_of_an_ideal_solar_cell_0.5_μm_thick_by_direct_absorption_percent": 21.4}, "ground_state": {"method": "r²SCAN", "program": "dft", "energy_above_hull_meV_per_atom": 4, "magnetic_order": "none"}, "notes_on_the_results": {"notes": ["Every transition is moved up by 0.46 eV, which makes the least direct gap 1.61 eV, as in HSE06. The band gap in HSE06 is 1.59 eV, and without phonons nothing is absorbed between the two.", "The transition across r²SCAN's least direct gap, at Γ, is forbidden or nearly so: its Kane energy 2|p|²/m is under 0.01 eV. The first transition at that point whose mean Kane energy is 1 eV or more lies 0.61 eV higher.", "The polarisations' onsets lie close together: their spread, from where one reaches 1 per μm to where all do, is 0.07 eV.", "Up to 9 eV, the mean ε₂, smoothed by 0.1 eV, has a peak of 14 at 5.0 eV.", "Light of 589 nm lies above the direct gap, so the index there is the real part of a complex one, which we haven't tested and which can change fast with the wavelength. The mean index rises by 0.0852 from 656 to 486 nm, for an Abbe number of 36.0, which doesn't count, since the crystal absorbs at or near those wavelengths.", "Sunlight (AM1.5G) offers 25.9 mA/cm² above the band gap of 1.59 eV, of which a film 500 nm thick on a mirror, with no reflection at its front, absorbs 18.2. With only the radiative loss of a perfect absorber with that gap, a film's efficiency would be 21.4%."]}, "run_times": {"this_property": ["HSE06 single point with band energies (36 atoms, 15 k-points, bands at 6 k-points): 35 s on 32 vCPUs (AMD EPYC).", "r²SCAN single point with independent-particle optics (36 atoms, 30 k-points, 286 bands, k·p interpolation between the k-points): 77 s on 16 vCPUs (AMD EPYC).", "r²SCAN single point with independent-particle optics (36 atoms, 30 k-points, 1 k-point for the optics, 50 empty bands): 35 s on 16 vCPUs (AMD EPYC).", "Together these used 49 vCPU-minutes."]}}